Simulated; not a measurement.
{"formula": "La3DyO6", "space_group": "R-3", "property": "band gap", "method": {"name": "HSE06, without phonons or spin–orbit coupling", "program": "our DFT code", "known_error": "In our tests on crystals other than halides to which it gave 4 to 6 eV, HSE06 missed 14 measured band gaps by 0.4 eV on average, nearly always too narrow, and 28 edges of absorption by as much, either way."}, "notes": ["Real 4f levels can lie within the gap, and absorb light below it.", "The remaining notes are on the crystal's structure and ground state.", "Dy is calculated as trivalent, with its 4f electrons held in the core, so their moment and levels are left out. Its PAW file is pslibrary's, regenerated with an added f projector that was set by agreement with VASP."], "structure": {"cell": {"a": 10.145, "c": 11.782}, "sites": [["La", "18f", 0.0385, 0.2661, 0.2089], ["Dy", "3a", 0, 0, 0], ["Dy", "3b", 0, 0, 0.5], ["O", "18f", 0.0274, 0.1846, 0.8777], ["O", "18f", 0.0304, 0.212, 0.4056]], "relaxed_in": "r²SCAN", "starting_structure": "a calculated one from the Alexandria database"}, "values": {"band_gap_eV": 5.34, "gap_type": "direct", "valence_top_at": "Γ", "conduction_bottom_at": "Γ", "least_direct_gap_eV": 5.34}, "ground_state": {"method": "r²SCAN", "program": "our DFT code", "energy_above_hull_meV_per_atom": 6, "band_gap_eV": 4.28, "magnetic_order_without_4f_moments": "none"}, "run_times": {"this_property": ["Our DFT code, HSE06 single point with band energies (20 atoms, 3×3×3 k-mesh, bands at 3 k-points): 3.0 min on 16 vCPUs (Intel Xeon)."]}}